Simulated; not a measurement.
{"formula": "CaAu2Ga4", "space_group": "Pnma", "property": "orbital make-up of the electronic states", "method": {"name": "r²SCAN, with Löwdin's projections of the states", "program": "our DFT code", "known_error": "In our tests on 61 crystals, our DFT code and VASP agreed within 0.05 eV on a centre and 1 point on a share nine times in ten, but another choice of orbitals often changes a share by 10 to 60% of itself, and typically moves a centre by 0.1 eV, or by 0.3 for an early metal's d and 0.7 for a metal's p."}, "notes": ["Our DFT code projects the states on free atoms' orbitals, made orthogonal by Löwdin's method, and our own script averages over energy, so counts and shares are approximate.", "A shell's centre is the mean energy of the middle 80% of its filled states, over all its element's atoms, and its marks are the means around their 10% and 90% points. Its count includes its share of the bonds, so a formally empty shell has one too.", "Energies are from the Fermi level, and states are counted down to −12 eV, or −17 for Ga 4s and Ga 4p. A shell may have gaps between its marks, so its centre is a mean and needn't be a level. Weight in a distant band can pull a mark far out, and the centre too.", "Densities of states are of both spins, and are converged to about 5%, except beside narrow peaks and in dips. Those at the Fermi level are averaged over about 0.1 eV, so beside a steep edge they take in its tail.", "The rest of the states lies in shells that aren't named, such as most elements' outer s, or in no orbital, as between the atoms. Most metals' empty p shells aren't projected on, so their neighbours' counts and shares take in part of that weight.", "The empty d shell of Ca is projected on for the shares, and not for the counts.", "The d shell of Ca is wide enough to take in part of the neighbours' states, so its weight at the Fermi level can be too high.", "These states are calculated without spin–orbit coupling, which would split Au 5d."], "values": {"filled_shells": {"Au 5d": {"electrons_per_atom": 9.5, "centre_eV": -5.5, "lower_mark_eV": -6.7, "upper_mark_eV": -4.1}, "Ga 4s": {"electrons_per_atom": 1.3, "centre_eV": -6.33, "lower_mark_eV": -9.6, "upper_mark_eV": -1.6}, "Ga 4p": {"electrons_per_atom": 2.3, "centre_eV": -3.48, "lower_mark_eV": -8.0, "upper_mark_eV": -0.5}}, "states_at_the_fermi_level_per_eV_per_atom": 0.3, "mean_states_per_eV_per_atom_in_ranges_from_the_fermi_level": {"−1.5 to 0 eV": 0.38, "−0.3 to 0 eV": 0.34, "0 to 0.3 eV": 0.27, "0 to 1.5 eV": 0.26}, "shares_at_the_fermi_level_percent": {"Ga 4p": 57, "Ga 4s": 15, "Ca 3d": 13, "Au 5d": 8, "the rest": 8}, "states_at_the_fermi_level_per_eV_per_atom_of_its_element": {"Ca 3d": 0.27, "Au 5d": 0.081, "Ga 4s": 0.077, "Ga 4p": 0.3}}, "structure": {"cell": {"a": 17.031, "b": 4.378, "c": 7.03}, "sites": [["Ca", "4c", 0.1437, 0.25, 0.0316], ["Au", "4c", 0.2128, 0.25, 0.5413], ["Au", "4c", 0.4658, 0.25, 0.7448], ["Ga", "4c", 0.0604, 0.25, 0.4615], ["Ga", "4c", 0.3142, 0.25, 0.2403], ["Ga", "4c", 0.3145, 0.25, 0.8383], ["Ga", "4c", 0.4611, 0.25, 0.3642]], "relaxed_in": "r²SCAN", "starting_structure": "a calculated one from the Alexandria database"}, "ground_state": {"method": "r²SCAN", "program": "our DFT code", "energy_above_hull_meV_per_atom": 12, "magnetic_order": "none"}, "notes_on_the_results": {"notes": ["Within 1.5 eV of the Fermi level the density of states, per eV and atom and averaged over about 0.1 eV, is highest (0.43) at −0.65 eV. Within 1.5 eV of the Fermi level it is lowest (0.21) at +0.80 eV."]}, "run_times": {"this_property": ["Our DFT code, r²SCAN single point with density of states, 2 runs (28 atoms, 120 k-points, 600-point k-mesh for the density of states): 2.6 to 3.4 min each on 16 vCPUs (Intel Xeon).", "Of these, the runs added for the analysis of the shells (methods run: r²SCAN) used 42 vCPU-minutes.", "Of these, the runs added for the analysis of the Fermi level (methods run: r²SCAN) used 55 vCPU-minutes.", "A calculation may also rest on runs that weren't added for it."]}}